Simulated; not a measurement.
{"formula": "Mg2HgCdS4", "space_group": "I-42m", "property": "point defect", "of": {"defect": "Mg on Cd's site"}, "method": {"name": "HSE06 supercell at one k-point, with the atoms held where r²SCAN left them after a search in PBEsol, and corrected for its size", "program": "VASP 6.6.1, with our DFT code for the band gap and the permittivities, and pydefect 0.10.1 for the correction"}, "notes": ["Charges from +2 to −2 were calculated, in a supercell of 48 atoms whose images lie 10.8 Å apart. There, at one mean-value k-point, away from Γ, VASP relaxed 17 defect structures with PBEsol, and then, with r²SCAN, the best at each charge that the defect held. A relaxation stops, often at its first step in the second functional, once it is predicted to gain under 4 meV more in the first or 8 meV in the second, and that gain is counted. One that runs out of steps may have up to 50 meV left. The size correction (after Kumagai and Oba) uses a static permittivity of 8.8 to 9.6 by axis.", "VASP then ran HSE06 on three of the defect's structures and on the perfect cell, with the atoms held. Those are the states that were stable in r²SCAN or might become so, and the hybrid hasn't tested any other charge. The valence-band top is the perfect cell's highest level, moved by r²SCAN's step from its k-point to the true top, and the gap of 2.6 eV is HSE06's by our DFT code. These values leave out spin–orbit coupling, which hardly changes the ground state's gap.", "An electron that might trap itself beside it wasn't sought. This Mg has no valence electron left to give once the defect's charge is 0, so at +2 the further holes are on the host's atoms. Only the nearest neighbours are listed, so longer bonds may be left out.", "The remaining notes are on the crystal's structure and ground state.", "The gap in r²SCAN is typically 20 to 30% too narrow, by our tests."], "caution": "Some of these results are doubtful; see the notes after them.", "structure": {"cell": {"a": 5.799, "c": 11.475}, "sites": [["Mg", "4d", 0, 0.5, 0.25], ["Hg", "2a", 0, 0, 0], ["Cd", "2b", 0, 0, 0.5], ["S", "8i", 0.2479, 0.2479, 0.3673]], "relaxed_in": "r²SCAN", "starting_structure": "a calculated one from the Alexandria database"}, "values": {"host_band_gap_eV": 2.58, "stable_charges": [2, 0], "transition_levels": [{"charges": "+2/0", "above_valence_band_eV": 0.16, "below_conduction_band_eV": 2.42}]}, "ground_state": {"method": "r²SCAN", "program": "our DFT code", "energy_above_hull_meV_per_atom": 27, "magnetic_order": "none"}, "notes_on_the_results": {"notes": ["As the Fermi level rises through the gap, the defect's charge goes from +2 to 0. (+2/0) lies 0.16 eV above the valence-band top and 2.42 eV below the conduction-band bottom. It takes more than one electron at once (negative U), and there the charge +1 lies 0.55 eV higher. No negative state was found to be stable in the gap.", "Counting from the valence-band top, the study from r²SCAN's energies, in the same gap, has (+2/0) at 0.05 eV.", "At a charge of 0, it has 4 S at 2.45 Å, where Cd had 4 S at 2.54 Å. At a charge of +2, it has 4 S at 2.35 to 2.49 Å, where Cd had 4 S at 2.54 Å, and lies 0.5 Å off the site, and 2 S atoms have moved 1.0 Å off their sites, and two S have formed a bond of 2.14 Å.", "That near the valence-band top, and at so high a charge, (+2/0) may not lie in the gap at all, given the error of the correction for the cell's size.", "HSE06 often makes so wide a gap too narrow, by a few tenths of an eV or, in the widest, by over 2 eV, so levels may lie further from one edge or both than is given, and one just inside the true gap may be missed."], "on_the_method": {"known_error": "This sort of defect wasn't checked systematically, but donors' levels deeper than 0.1 eV were 0.3 eV from measured ones on average, and anion vacancies' 0.5 eV."}}, "run_times": {"this_property": ["Our DFT code, r²SCAN single point (8 atoms, 75 k-points): 7 s on 4 vCPUs (AMD EPYC).", "Our DFT code, HSE06 single point with band energies (8 atoms, 75 k-points, bands at 1 k-point): 42 s on 16 vCPUs (AMD EPYC).", "Our DFT code, r²SCAN single point with band energies (8 atoms, 5×5×5 k-mesh, bands at 4 k-points): 7 s on 4 vCPUs (AMD EPYC).", "Our DFT code, r²SCAN DFPT Γ-point phonons, permittivity and Born charges with their ground state (8 atoms, 75 k-points, further k-points of its own for the field's response): 22 s on 16 vCPUs (AMD EPYC).", "pydefect, finite-size charge corrections, 19 runs: 2 to 4 s each on 4 vCPUs (AMD EPYC), summing to 68 s.", "Its runs, timed or not, include those on the perfect crystal, and the semilocal search for the defect's structures."]}}